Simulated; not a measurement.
{"material": "HfO2 with La on 6.25% of the cation sites and compensating vacancies on 1.56% of the O sites, as a (001) film at -3% biaxial strain", "series": ["Fluorite oxides with 2 La on cation sites and 1 anion vacancy, in a cell of 32 formula units, as a (001) film at -3% strain: the host changes", "HfO2 with 2 X on cation sites and 1 anion vacancy, in a cell of 32 formula units, as a (001) film at -3% strain: the element X changes", "HfO2 with 2 La on cation sites and 1 anion vacancy, in a cell of 32 formula units, as a (001) film: the strain changes"], "method": "Plane-wave PAW DFT in our DFT code, with static nuclei, in a neutral periodic cell of 32 formula units, Hf30La2O63. Structures were searched with the learned potential PET-MAD, which also proposed the steps, and relaxed on r²SCAN+rVV10's forces at the k-point (¼, ¼, ¼). Values in r²SCAN, PBEsol and LDA are each relaxed again in that functional, on its own lattice, and HSE06's are single points on the r²SCAN+rVV10 structures. Energies, gaps and charges are taken on four k-points that include Γ, after a search for lower electronic states, which also tries spin in the main method, and in the others if the gap is narrow. A gap is between the last filled and the first empty level there, a defect's included. The smooth cutoff is centred at 570 eV, or 510 eV in HSE06. The film is a bulk cell with no surfaces, whose plane is held at this strain from the same composition's stress-free polar phase (positive is tensile). It can stretch and shear out of that plane. The polar phase's long axis is a, its polar and spacer layers alternate along b, and its polar axis is c. Space groups are those of the pure oxides. Each phase was tested for a plateau by relaxing its atoms further, towards 0.001 eV/Å, and then its cell if they moved, and any fall of over 0.5 meV per formula unit was kept. The cations are in one fixed quasi-random arrangement. Coordinations are Hoppe's effective ones, with their weighted bond lengths. PET-MAD tried each compensating vacancy or guest anion on each site in turn, separately in each stress-free phase. The search for the tetragonal phase leans against forms in which Hf and Zr lose their eighth bond, and of two searches for a sevenfold phase, one that keeps it whole is preferred to one that half collapses. Each rival phase is clamped to the same plane, in the lowest of the orientations that fit it best. The polar phase has the film's named orientation, and is listed again in its own lowest one, which is the fair match for its rivals. Lattices are in the first one's axes. The orientations that are tried follow the pure phase's shape and symmetry, so with dopants or vacancies an untried one can lie lower. The other methods keep the main one's orientations, which needn't be their lowest, as the functionals differ in how far they favour a denser one. A phase that wasn't found may last in an orientation that fits less well. Two cells' levels are lined up by the mean electrostatic potential at their O atoms. There is no vibrational, surface or interface energy.", "known_errors": ["The checks against measurements give mean differences, for r²SCAN+rVV10 unless another method is named. Our marks were set beforehand. A value's is in brackets, and changes between compositions or stresses have to be within 50% of their size, with 80% going the right way.", "The polar phase's lattice constants, against measured ones of HfO2 with Ce, Y or Zr and of ZrO2: 0.6% off on 16 values (mark 1%). This met our marks.", "The HSE06 gap, against a film of Hf0.5Zr0.5O2: 6% too high on 1 value (mark 10%). This met our marks.", "The tetragonal phase's energy over the monoclinic's at 0 K, against the heats of that change in hot HfO2 and ZrO2: 28% too high on 2 values (mark 30%); the change is 98% off. This missed our marks.", "Whether the dopants with which one lab found a high remanent polarisation (Y, La, Sr, Ba, Nd, Sm and Er) favour polar over monoclinic HfO2, at 6.25%, more than those with a low one (Al, Ga, In, Mg, Co and Ni): 42 of 42 pairs go the right way. This met our marks. The order within either group wasn't tested.", "Which way HfO2's phases move with more Y, Sr, Ba, Mg or Ce, against experiment: 5 of 6 go the right way. This met our marks. The wrong one is Mg's.", "Other dopants weren't checked, nor the effects of vacancies or strain.", "VASP's r²SCAN+rVV10 differs by 6% on 23 energies (of 36 meV per formula unit on average).", "In undoped crystals, on 33 energies (of 47 meV per formula unit on average), the differences from the RPA are 6% for r²SCAN+rVV10, 33% for r²SCAN, 13% for PBEsol, 35% for LDA and 50% for HSE06.", "A doped cell's stress-free phases are searched twice, the second time harder. So a lower form may remain.", "Another quasi-random arrangement of the dopants changed 84 energies between phases by 24% on average, and 28 meV per formula unit at most."], "doubts": ["Some of these results are doubtful; see the notes after them."], "energy_over_the_polar_phase_meV_per_formula_unit": {"monoclinic (P2₁/c)": {"r²SCAN+rVV10": -7.8, "r²SCAN": -22.2, "PBEsol": -21.4, "LDA": -9.9, "HSE06": -25.9, "methods_agree_on_the_sign": "yes"}, "antipolar orthorhombic (Pbca)": {"r²SCAN+rVV10": -79.8, "r²SCAN": -73.9, "PBEsol": -74.5, "LDA": -79.5, "HSE06": -84.3, "methods_agree_on_the_sign": "yes"}, "tetragonal (P4₂/nmc)": {"r²SCAN+rVV10": 33.1, "r²SCAN": 33.8, "PBEsol": 25.5, "LDA": 18.2, "HSE06": 23.0, "methods_agree_on_the_sign": "yes"}, "non-polar orthorhombic (Pbcn)": {"r²SCAN+rVV10": 17.3, "r²SCAN": -23.6, "PBEsol": 15.7, "HSE06": -50.8, "methods_agree_on_the_sign": "no among these, but there is no value in LDA"}, "best-oriented polar": {"r²SCAN+rVV10": -58.6, "r²SCAN": -56.8, "PBEsol": -56.1, "LDA": -58.7, "HSE06": -67.9, "methods_agree_on_the_sign": "yes"}}, "lowest_of_these": {"r²SCAN+rVV10": "antipolar", "r²SCAN": "antipolar", "PBEsol": "antipolar", "LDA": "antipolar", "HSE06": "antipolar"}, "changes": {"from": "HfO2 with La on 6.25% of the cation sites and compensating vacancies on 1.56% of the O sites, as a (001) film at 0% biaxial strain", "the monoclinic (P2₁/c) phase's energy over that of the polar phase in the film's named orientation, in meV per formula unit": {"r²SCAN+rVV10": 4.8, "r²SCAN": 3.1, "PBEsol": 5.9, "LDA": 7.4, "HSE06": 4.1, "methods_agree_on_the_sign": "yes"}, "the antipolar orthorhombic (Pbca) phase's energy over that of the polar phase in the film's named orientation, in meV per formula unit": {"r²SCAN+rVV10": -69.7, "r²SCAN": -67.7, "PBEsol": -66.7, "LDA": -69.6, "HSE06": -77.9, "methods_agree_on_the_sign": "yes"}, "the tetragonal (P4₂/nmc) phase's energy over that of the polar phase in the film's named orientation, in meV per formula unit": {"r²SCAN+rVV10": -23.9, "PBEsol": -23.0, "LDA": -27.5, "HSE06": -25.6, "methods_agree_on_the_sign": "yes among these, but there is no value in r²SCAN", "note": "In the other case the tetragonal cell has lost many of its eighth bonds. Its record lists a further doubt on this."}, "the best-oriented polar phase's energy over that of the polar phase in the film's named orientation, in meV per formula unit": {"r²SCAN+rVV10": -58.6, "r²SCAN": -56.8, "PBEsol": -56.1, "LDA": -58.7, "HSE06": -67.9, "methods_agree_on_the_sign": "yes"}, "the polar phase's gap, in eV": {"r²SCAN+rVV10": 0.19, "r²SCAN": 0.18, "PBEsol": 0.18, "LDA": 0.18, "HSE06": 0.22, "methods_agree_on_the_sign": "yes"}, "the polar phase's last filled and first empty levels, in eV": {"HSE06": [0.11, 0.33]}}, "phases": {"polar orthorhombic (Pca2₁)": {"search": "PET-MAD relaxed 17 starts, of which 17 kept this phase, and r²SCAN+rVV10 refined 3.", "r²SCAN+rVV10": {"a_b_c_A": [5.106, 4.892, 5.203], "angles_deg": [89.9, 90.1, 90.0], "volume_per_cation_site_A3": 32.49, "by_element": {"La": {"coordination": 6.6, "bond_A": 2.387, "bader_charge_e": 2.13}, "Hf": {"coordination": 6.6, "bond_A": 2.106, "bader_charge_e": 2.71}, "O": {"coordination": 3.3, "bond_A": 2.109, "bader_charge_e": -1.36}}, "mean_anion_shifts_from_fluorite_A": {"tetragonal_along_a": 0.335, "polar_along_c": 0.309, "antipolar_along_c": 0.315}, "mean_stress_in_the_plane_GPa": -13.9, "rms_shift_from_the_pure_phase_A": 0.18}, "r²SCAN": {"a_b_c_A": [5.123, 4.905, 5.215], "angles_deg": [89.9, 90.1, 90.0]}, "PBEsol": {"a_b_c_A": [5.101, 4.892, 5.202], "angles_deg": [89.9, 90.1, 90.0]}, "LDA": {"a_b_c_A": [5.055, 4.853, 5.161], "angles_deg": [89.8, 90.1, 90.0]}, "gap_eV": {"r²SCAN+rVV10": 4.17, "r²SCAN": 4.21, "PBEsol": 3.68, "LDA": 3.65, "HSE06": 5.27}, "lowest_sites_found": [{"what": "anion vacancy", "bonded_sites": ["Hf", "Hf", "La"], "nearest_dopant_A": 2.0}]}, "monoclinic (P2₁/c)": {"search": "PET-MAD relaxed 18 starts, of which 18 kept this phase, and r²SCAN+rVV10 refined 2.", "r²SCAN+rVV10": {"a_b_c_A": [5.106, 4.892, 5.384], "angles_deg": [97.1, 90.1, 90.0], "volume_per_cation_site_A3": 33.36, "by_element": {"La": {"coordination": 5.8, "bond_A": 2.333, "bader_charge_e": 2.12}, "Hf": {"coordination": 6.5, "bond_A": 2.101, "bader_charge_e": 2.71}, "O": {"coordination": 3.3, "bond_A": 2.105, "bader_charge_e": -1.35}}, "mean_stress_in_the_plane_GPa": -13.6}, "r²SCAN": {"a_b_c_A": [5.123, 4.905, 5.423], "angles_deg": [97.2, 90.1, 90.0]}, "PBEsol": {"a_b_c_A": [5.101, 4.892, 5.4], "angles_deg": [97.4, 90.1, 90.0]}, "LDA": {"a_b_c_A": [5.055, 4.853, 5.342], "angles_deg": [97.4, 90.1, 90.0]}, "gap_eV": {"r²SCAN+rVV10": 4.16, "r²SCAN": 4.18, "PBEsol": 3.63, "LDA": 3.6, "HSE06": 5.22}, "last_filled_and_first_empty_levels'_shifts_from_the_polar_phase_eV": {"HSE06": [-0.04, -0.09]}, "lowest_sites_found": [{"what": "anion vacancy", "bonded_sites": ["Hf", "Hf", "La"], "nearest_dopant_A": 2.0}]}, "antipolar orthorhombic (Pbca)": {"search": "PET-MAD relaxed 17 starts, of which 17 kept this phase, and r²SCAN+rVV10 refined 1.", "r²SCAN+rVV10": {"a_b_c_A": [5.106, 4.892, 5.299], "angles_deg": [90.2, 90.2, 90.0], "volume_per_cation_site_A3": 33.09, "by_element": {"La": {"coordination": 6.4, "bond_A": 2.376, "bader_charge_e": 2.13}, "Hf": {"coordination": 6.7, "bond_A": 2.126, "bader_charge_e": 2.72}, "O": {"coordination": 3.4, "bond_A": 2.129, "bader_charge_e": -1.36}}, "mean_stress_in_the_plane_GPa": -4.1}, "r²SCAN": {"a_b_c_A": [5.123, 4.905, 5.31], "angles_deg": [90.2, 90.2, 90.0]}, "PBEsol": {"a_b_c_A": [5.101, 4.892, 5.296], "angles_deg": [90.2, 90.1, 90.0]}, "LDA": {"a_b_c_A": [5.055, 4.853, 5.255], "angles_deg": [90.2, 90.1, 90.0]}, "gap_eV": {"r²SCAN+rVV10": 4.14, "r²SCAN": 4.2, "PBEsol": 3.64, "LDA": 3.59, "HSE06": 5.21}, "last_filled_and_first_empty_levels'_shifts_from_the_polar_phase_eV": {"HSE06": [-0.11, -0.18]}, "lowest_sites_found": [{"what": "anion vacancy", "bonded_sites": ["Hf", "Hf", "La"], "nearest_dopant_A": 2.0}]}, "tetragonal (P4₂/nmc)": {"search": "PET-MAD relaxed 27 starts, of which 26 kept this phase, and r²SCAN+rVV10 refined 2.", "r²SCAN+rVV10": {"a_b_c_A": [5.106, 4.892, 5.211], "angles_deg": [89.7, 89.1, 90.0], "volume_per_cation_site_A3": 32.54, "by_element": {"La": {"coordination": 8.1, "bond_A": 2.433, "bader_charge_e": 2.14}, "Hf": {"coordination": 6.7, "bond_A": 2.115, "bader_charge_e": 2.72}, "O": {"coordination": 3.4, "bond_A": 2.124, "bader_charge_e": -1.36}}, "mean_stress_in_the_plane_GPa": -13.1, "rms_shift_from_the_pure_phase_A": 0.38, "share_of_Hf_and_Zr_with_eight_bonds_of_those_that_vacancies_allow": 0.42}, "r²SCAN": {"a_b_c_A": [5.123, 4.905, 5.226], "angles_deg": [89.7, 89.1, 90.0]}, "PBEsol": {"a_b_c_A": [5.101, 4.892, 5.205], "angles_deg": [89.7, 89.2, 90.0]}, "LDA": {"a_b_c_A": [5.055, 4.853, 5.159], "angles_deg": [89.8, 89.3, 90.0]}, "gap_eV": {"r²SCAN+rVV10": 4.62, "r²SCAN": 4.64, "PBEsol": 4.07, "LDA": 4.01, "HSE06": 5.78}, "last_filled_and_first_empty_levels'_shifts_from_the_polar_phase_eV": {"HSE06": [-0.04, 0.48]}, "lowest_sites_found": [{"what": "anion vacancy", "bonded_sites": ["Hf", "Hf", "Hf", "La"], "nearest_dopant_A": 2.0}]}, "non-polar orthorhombic (Pbcn)": {"search": "PET-MAD relaxed 17 starts, of which 17 kept this phase, and r²SCAN+rVV10 refined 2.", "r²SCAN+rVV10": {"a_b_c_A": [5.106, 4.892, 5.766], "angles_deg": [90.1, 90.5, 90.0], "volume_per_cation_site_A3": 36.0, "by_element": {"La": {"coordination": 5.9, "bond_A": 2.369, "bader_charge_e": 2.15}, "Hf": {"coordination": 5.7, "bond_A": 2.067, "bader_charge_e": 2.72}, "O": {"coordination": 2.8, "bond_A": 2.072, "bader_charge_e": -1.36}}, "mean_stress_in_the_plane_GPa": -6.4}, "r²SCAN": {"a_b_c_A": [5.123, 4.905, 5.815], "angles_deg": [90.1, 90.2, 90.0]}, "PBEsol": {"a_b_c_A": [5.101, 4.892, 5.769], "angles_deg": [90.1, 90.5, 90.0]}, "gap_eV": {"r²SCAN+rVV10": 3.81, "r²SCAN": 3.83, "PBEsol": 3.41, "HSE06": 4.83}, "last_filled_and_first_empty_levels'_shifts_from_the_polar_phase_eV": {"HSE06": [-0.25, -0.69]}, "lowest_sites_found": [{"what": "anion vacancy", "bonded_sites": ["Hf", "Hf", "La"], "nearest_dopant_A": 2.0}]}, "best-oriented polar": {"search": "PET-MAD relaxed 18 starts, of which 18 kept this phase, and r²SCAN+rVV10 refined 1.", "r²SCAN+rVV10": {"a_b_c_A": [5.106, 4.892, 5.322], "volume_per_cation_site_A3": 33.23, "by_element": {"La": {"coordination": 6.4, "bond_A": 2.379, "bader_charge_e": 2.13}, "Hf": {"coordination": 6.6, "bond_A": 2.121, "bader_charge_e": 2.72}, "O": {"coordination": 3.3, "bond_A": 2.125, "bader_charge_e": -1.36}}, "mean_stress_in_the_plane_GPa": -5.2}, "r²SCAN": {"a_b_c_A": [5.123, 4.905, 5.338]}, "PBEsol": {"a_b_c_A": [5.101, 4.892, 5.319]}, "LDA": {"a_b_c_A": [5.055, 4.853, 5.272]}, "gap_eV": {"r²SCAN+rVV10": 4.08, "r²SCAN": 4.13, "PBEsol": 3.58, "LDA": 3.55, "HSE06": 5.15}, "last_filled_and_first_empty_levels'_shifts_from_the_polar_phase_eV": {"HSE06": [-0.11, -0.23]}}}, "r²SCAN+rVV10_structure_of_the_polar_phase": {"cell_A": [[10.211, 0.0, 0.0], [0.0, 9.784, 0.0], [-0.021, 0.025, 10.405]], "fractional_positions": {"La": "0.0121 0.9957 0.0133; 0.2493 0.4806 0.2483", "Hf": "0.0168 0.0117 0.4989; 0.9769 0.2483 0.2568; 0.9811 0.2413 0.7529; 0.0140 0.5133 0.0062; 0.0152 0.5161 0.5002; 0.9854 0.7395 0.2539; 0.9801 0.7365 0.7452; 0.2375 0.0211 0.2605; 0.2312 0.0075 0.7451; 0.2633 0.2344 0.9873; 0.2663 0.2404 0.5105; 0.2323 0.5157 0.7366; 0.2654 0.7366 0.9920; 0.2663 0.7450 0.4962; 0.5156 0.0081 0.0022; 0.5192 0.0081 0.5036; 0.5043 0.2352 0.2598; 0.4854 0.2395 0.7538; 0.5116 0.5126 0.9936; 0.5147 0.5148 0.4940; 0.4795 0.7481 0.2449; 0.4818 0.7418 0.7471; 0.7402 0.0088 0.2506; 0.7346 0.0088 0.7522; 0.7651 0.2443 0.0011; 0.7681 0.2427 0.5061; 0.7276 0.5172 0.2482; 0.7294 0.5100 0.7465; 0.7647 0.7345 0.9929; 0.7651 0.7418 0.4996", "O": "0.1427 0.1728 0.1403; 0.1236 0.1657 0.3808; 0.1260 0.1505 0.6261; 0.1279 0.1574 0.8680; 0.0399 0.4293 0.2005; 0.1871 0.4213 0.4748; 0.0584 0.4200 0.6990; 0.1986 0.4234 0.9976; 0.1167 0.6764 0.1148; 0.1214 0.6511 0.3757; 0.1283 0.6538 0.6208; 0.1196 0.6342 0.8690; 0.0644 0.9278 0.2325; 0.1951 0.9289 0.4472; 0.0616 0.9125 0.6802; 0.1921 0.9014 0.9105; 0.3823 0.1398 0.1296; 0.3782 0.1099 0.3782; 0.3829 0.1059 0.6255; 0.3727 0.0938 0.8739; 0.4181 0.3519 0.4099; 0.3111 0.3333 0.6959; 0.4315 0.3380 0.9301; 0.3836 0.6189 0.1150; 0.3752 0.6171 0.3751; 0.3775 0.6031 0.6192; 0.3678 0.5990 0.8662; 0.3173 0.8611 0.1665; 0.4335 0.8474 0.4236; 0.3180 0.8388 0.6755; 0.4404 0.8342 0.9290; 0.6339 0.1464 0.1270; 0.6263 0.1461 0.3821; 0.6321 0.1476 0.6291; 0.6161 0.1473 0.8798; 0.5347 0.4167 0.1789; 0.6755 0.4088 0.4251; 0.5607 0.4102 0.6736; 0.6800 0.4128 0.9302; 0.6269 0.6496 0.1226; 0.6179 0.6528 0.3715; 0.6261 0.6478 0.6208; 0.6186 0.6477 0.8698; 0.5675 0.9190 0.1849; 0.6866 0.9126 0.4300; 0.5651 0.9124 0.6805; 0.6839 0.9146 0.9348; 0.8743 0.1193 0.1379; 0.8705 0.1054 0.3806; 0.8803 0.1019 0.6260; 0.8605 0.1138 0.8711; 0.7977 0.3431 0.1866; 0.9318 0.3425 0.4392; 0.8121 0.3382 0.6841; 0.9408 0.3356 0.9432; 0.8723 0.6051 0.1221; 0.8657 0.6049 0.3707; 0.8754 0.5999 0.6216; 0.8669 0.5905 0.8711; 0.8265 0.8481 0.1662; 0.9361 0.8345 0.4407; 0.8103 0.8357 0.6790; 0.9235 0.8229 0.9116"}}, "notes_on_the_results": {"doubts": ["The cell that is listed as tetragonal is so only on average. It has distorted with the cell's own period, and only 42% of the Hf and Zr that could have eight bonds keep them. An undistorted tetragonal phase would lie higher.", "In LDA, the Pbcn phase relaxed to a structure nearer to the polar phase. It ended 0.14 Å rms from the pure polar phase, with 0 atoms over 0.7 Å from its sites, and 9% of the way to the antipolar phase."]}, "run_times": ["one phase's search with PET-MAD, and its r²SCAN+rVV10 relaxations in our DFT code, 5 runs (95 atoms): 601 to 1,391 s each on 4 vCPUs (AMD EPYC).", "one phase's search with PET-MAD, and its r²SCAN+rVV10 relaxations in our DFT code, 5 runs (95 atoms): 618 to 1,743 s each on 8 vCPUs (AMD EPYC).", "tighter r²SCAN+rVV10 relaxations of the phases in our DFT code, 7 runs (95 atoms): 71 to 163 s each on 8 vCPUs (AMD EPYC 9755, Intel Xeon).", "one phase's r²SCAN+rVV10 relaxations in our DFT code as a clamped film, with starts and steps from PET-MAD, 6 runs (95 atoms): 149 to 1,081 s each on 8 vCPUs (AMD EPYC 9755, Intel Xeon).", "r²SCAN+rVV10 single points in our DFT code, with a search for lower electronic states and Bader charges (95 atoms): 2,517 s on 8 vCPUs (Intel Xeon 6975P-C).", "the phases, bands and saddle relaxed again in r²SCAN, in our DFT code, with steps from PET-MAD (95 atoms): 3,532 s on 8 vCPUs (AMD EPYC 9755).", "tighter r²SCAN relaxations of the phases in our DFT code (95 atoms): 396 s on 8 vCPUs (AMD EPYC 9755).", "r²SCAN single points in our DFT code, with a search for lower electronic states (95 atoms): 1,464 s on 8 vCPUs (AMD EPYC 9755).", "the phases, bands and saddle relaxed again in PBEsol, in our DFT code, with steps from PET-MAD (95 atoms): 3,792 s on 8 vCPUs (AMD EPYC 9755).", "tighter PBEsol relaxations of the phases in our DFT code (95 atoms): 313 s on 8 vCPUs (AMD EPYC 9755).", "PBEsol single points in our DFT code, with a search for lower electronic states (95 atoms): 364 s on 8 vCPUs (AMD EPYC 9755).", "the phases, bands and saddle relaxed again in LDA, in our DFT code, with steps from PET-MAD (95 atoms): 3,418 s on 8 vCPUs (AMD EPYC 9755).", "tighter LDA relaxations of the phases in our DFT code (95 atoms): 260 s on 8 vCPUs (AMD EPYC 9755).", "LDA single points in our DFT code, with a search for lower electronic states (95 atoms): 235 s on 8 vCPUs (AMD EPYC 9755).", "HSE06 single points in our DFT code, with a search for lower electronic states (95 atoms): 89 s on one H100."]}